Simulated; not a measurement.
{"formula": "CaHg3", "space_group": "P6_3/mmc", "property": "Bader charges", "method": {"name": "r²SCAN, with Bader's analysis of the density", "program": "our DFT code", "known_error": "In our tests on over 100 crystals, our DFT code's and VASP's mean charges of an element differed by 0.01 e in the median, and by about 0.3 e at most, in perchlorates, where our DFT code's match a calculation with all the electrons."}, "notes": ["A Bader charge is not an oxidation state: in a salt it's usually smaller, and in an alloy it also counts how the atoms share the space.", "Our own script averages the atoms' charges, and gives any maximum of the density on a bond between two like atoms of a non-metal or metalloid to those atoms.", "Electrons between the atoms, as in an electride, count as an atom's unless the density has a maximum there.", "The values leave out spin–orbit coupling."], "structure": {"cell": {"a": 6.701, "c": 5.05}, "sites": [["Ca", "2c", "1/3", "2/3", 0.25], ["Hg", "6h", 0.8381, 0.6762, 0.25]], "relaxed_in": "r²SCAN", "starting_structure": "a calculated one from the Materials Project"}, "values": {"mean_charges_e": {"Ca": 1.43, "Hg": -0.48}, "mean_basin_volumes_Å3": {"Ca": 14.3, "Hg": 28.0}}, "ground_state": {"method": "r²SCAN", "program": "our DFT code", "energy_above_hull_meV_per_atom": 0, "magnetic_order": "none"}, "run_times": {"this_property": ["Our DFT code, r²SCAN single point with Bader charges (8 atoms, 640 k-points): 20 s on 4 vCPUs (AMD EPYC)."]}}